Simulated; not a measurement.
{"formula": "AgAl6", "space_group": "R-3", "property": "orbital make-up of the electronic states", "method": {"name": "r²SCAN, with Löwdin's projections of the states", "program": "our DFT code", "known_error": "In our tests on 61 crystals, our DFT code and VASP agreed within 0.05 eV on a centre and 1 point on a share nine times in ten, but another choice of orbitals often changes a share by 10 to 60% of itself, and typically moves a centre by 0.1 eV, or by 0.3 for an early metal's d and 0.7 for a metal's p."}, "notes": ["Our DFT code projects the states on free atoms' orbitals, made orthogonal by Löwdin's method, and our own script averages over energy, so counts and shares are approximate.", "A shell's centre is the mean energy of the middle 80% of its filled states, over all its element's atoms, and its marks are the means around their 10% and 90% points. Its count includes its share of the bonds, so a formally empty shell has one too.", "Energies are from the Fermi level, and states are counted down to −12 eV, or −17 for Al 3p. A shell may have gaps between its marks, so its centre is a mean and needn't be a level. Weight in a distant band can pull a mark far out, and the centre too.", "Densities of states are of both spins, and are converged to about 5%, except beside narrow peaks and in dips. Those at the Fermi level are averaged over about 0.1 eV, so beside a steep edge they take in its tail.", "The rest of the states lies in shells that aren't named, such as most elements' outer s, or in no orbital, as between the atoms. Most metals' empty p shells aren't projected on, so their neighbours' counts and shares take in part of that weight."], "caution": "The crystal's structure or ground state is in some doubt; see the notes after the results.", "structure": {"cell": {"a": 7.516, "c": 6.97}, "sites": [["Ag", "3a", 0, 0, 0], ["Al", "18f", 0.0485, 0.2377, 0.6643]], "relaxed_in": "r²SCAN", "starting_structure": "a calculated one from the Alexandria database"}, "values": {"filled_shells": {"Ag 4d": {"electrons_per_atom": 9.7, "centre_eV": -6.13, "lower_mark_eV": -7.0, "upper_mark_eV": -4.5}, "Al 3p": {"electrons_per_atom": 2.1, "centre_eV": -4.51, "lower_mark_eV": -8.9, "upper_mark_eV": -0.9}}, "states_at_the_fermi_level_per_eV_per_atom": 0.34, "mean_states_per_eV_per_atom_in_ranges_from_the_fermi_level": {"−1.5 to 0 eV": 0.33, "−0.3 to 0 eV": 0.33, "0 to 0.3 eV": 0.35, "0 to 1.5 eV": 0.39}, "shares_at_the_fermi_level_percent": {"Al 3p": 62, "Ag 4d": 4, "the rest": 34}, "states_at_the_fermi_level_per_eV_per_atom_of_its_element": {"Ag 4d": 0.09, "Al 3p": 0.24}}, "ground_state": {"method": "r²SCAN", "program": "our DFT code", "energy_above_hull_meV_per_atom": 45, "magnetic_order": "none"}, "notes_on_the_results": {"notes": ["Within 1.5 eV of the Fermi level the density of states, per eV and atom and averaged over about 0.1 eV, is highest (0.44) at +1.45 eV. Within 1.5 eV of the Fermi level it is lowest (0.29) at −1.35 eV.", "The remaining notes are on the crystal's structure and ground state.", "Another structure of this formula, one from Alexandria in space group R-3m, lies 33 meV per atom below the crystal."]}, "run_times": {"this_property": ["Our DFT code, r²SCAN single point with density of states (7 atoms, 8×8×8 k-mesh, 14×14×14 k-mesh for the density of states): 11 s on 16 vCPUs (Intel Xeon)."]}}